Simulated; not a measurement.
{"formula": "CaSeO4", "space_group": "I4_1/a", "property": "Seebeck coefficient against doping and temperature", "of": {"carriers": "electrons"}, "method": {"name": "Boltzmann equation at a constant relaxation time, on HSE06's bands with spin–orbit coupling, as our own script fitted them to its levels and r²SCAN's", "program": "The DFT code and BoltzTraP2 26.3.1", "known_error": "In our only tests with gaps over 1 eV in r²SCAN, on three oxides and TiCoSb, whose gaps reach 2.2 eV, it fell short of all 14 measured coefficients, typically by a third."}, "notes": ["BoltzTraP2 interpolated the bands from 117 k-points that symmetry leaves distinct, and misses further points near the edges by about 1 meV.", "Each mass is that of one parabolic band with as many electrons and the same conductivity or Seebeck coefficient.", "The values without an axis are for grains of all orientations side by side.", "While one sign of carrier conducts, the coefficient depends on how the relaxation time changes with energy, and not on its length. The second set of values has scattering in proportion to the density of states, which in doped crystals missed measurements by more, nearly always falling short, and sometimes had the wrong sign.", "The highest power factor is sought among the dopings of 10¹⁷ to 10²¹ per cm³ that give the coefficient the carriers' own sign, and leave the Fermi level within 0.5 eV of the gap.", "Doping only moves the Fermi level in the static crystal's bands, which is crude at 10²¹ per cm³. Phonon drag and polarons are left out, and whether the crystal can be so doped or so heated isn't calculated.", "The remaining notes are on the crystal's structure and ground state.", "The gap in r²SCAN is typically 20 to 30% too narrow, by our tests."], "caution": "Some of these results are doubtful; see the notes after them.", "values": {"net_doping_per_cm3": [1e+18, 1e+19, 1e+20, 1e+21], "seebeck_coefficient_microvolt_per_K": {"300 K": [-410, -219, -72, null], "600 K": [-501, -305, -130, null], "900 K": [-555, -358, -174, null]}, "seebeck_coefficient_with_scattering_by_density_of_states_microvolt_per_K": {"300 K": [-360, -174, -44, null], "600 K": [-449, -255, -88, null], "900 K": [-501, -304, -124, null]}, "seebeck_coefficient_by_axis_microvolt_per_K": {"a": {"300 K": [-410, -219, -72, null], "600 K": [-501, -305, -130, null], "900 K": [-556, -359, -175, null]}, "c": {"300 K": [-410, -218, -72, null], "600 K": [-500, -305, -130, null], "900 K": [-555, -358, -173, null]}}, "conductivity_over_relaxation_time_1e18_per_ohm_m_s": {"300 K": [0.053, 0.52, 4.9, null], "600 K": [0.05, 0.5, 4.8, null], "900 K": [0.048, 0.47, 4.5, null]}, "conductivity_over_relaxation_time_by_axis_1e18_per_ohm_m_s": {"a": {"300 K": [0.054, 0.54, 5.1, null], "600 K": [0.052, 0.52, 4.9, null], "900 K": [0.049, 0.49, 4.7, null]}, "c": {"300 K": [0.049, 0.48, 4.5, null], "600 K": [0.046, 0.46, 4.4, null], "900 K": [0.044, 0.44, 4.2, null]}}, "fermi_level_above_the_conduction_band_bottom_eV": {"300 K": [-0.06, 0.01, 0.14, null], "600 K": [-0.17, -0.05, 0.12, null], "900 K": [-0.31, -0.12, 0.09, null]}, "conductivity_mass_in_electron_masses": {"300 K": [0.54, 0.54, 0.57, null], "600 K": [0.56, 0.56, 0.59, null], "900 K": [0.59, 0.59, 0.62, null]}, "seebeck_mass_in_electron_masses": {"300 K": [0.52, 0.52, 0.53, null], "600 K": [0.53, 0.53, 0.54, null], "900 K": [0.54, 0.54, 0.55, null]}, "highest_power_factor_over_relaxation_time_1e10_W_per_m_K2_s": {"300 K": 2.9, "600 K": 8.0, "900 K": 14}, "doping_at_that_power_factor_per_cm3": {"300 K": 3e+19, "600 K": 9e+19, "900 K": 2e+20}, "seebeck_coefficient_at_that_power_factor_microvolt_per_K": {"300 K": -130, "600 K": -135, "900 K": -138}, "gap_of_these_bands_eV": 5.78}, "structure": {"origin_choice": 2, "cell": {"a": 5.055, "c": 11.631}, "sites": [["Ca", "4a", 0, 0.25, 0.125], ["Se", "4b", 0, 0.25, 0.625], ["O", "16f", 0.1319, 0.009, 0.7014]], "relaxed_in": "r²SCAN", "starting_structure": "a calculated one from the Materials Project"}, "ground_state": {"method": "r²SCAN", "program": "dft", "energy_above_hull_meV_per_atom": 0, "magnetic_order": "none"}, "notes_on_the_results": {"notes": ["The bands are r²SCAN's, corrected by a fit to HSE06's own levels at 39 k-points. Near the edges the fit misses a point that is left out of it by about 4 meV, on average.", "The bands have a gap of 5.78 eV, against a gap of 4.46 eV in r²SCAN with spin–orbit coupling.", "Within 0.3 eV of their bottom, the conduction bands have minima at Γ (one valley).", "A null Seebeck coefficient at one doping is where the Fermi level would lie over 0.5 eV beyond the gap, which wasn't calculated."]}, "run_times": {"this_property": ["r²SCAN+SOC single point with band energies, 5 runs (12 atoms, 75 k-points): from 7 s (bands at 8 k-points) to 19 s (bands at 80 k-points) on 16 vCPUs (AMD EPYC), summing to 55 s.", "Gaussian-process model of a hybrid's correction to the bands, 3 runs: 1 to 2 s each on 4 vCPUs (AMD EPYC), summing to 5 s.", "HSE06+SOC single point with band energies, 2 runs (12 atoms, 32 k-points, light settings): 49 s (bands at 18 k-points) and 53 s (bands at 13 k-points) on 16 vCPUs (AMD EPYC).", "BoltzTraP2, band interpolation and Boltzmann transport (12 atoms, 11 bands, 117 irreducible k-points): 6 s on 4 vCPUs (AMD EPYC).", "BoltzTraP2, band interpolation and search for valleys (12 atoms, 11 bands, 117 irreducible k-points): 3 s on 4 vCPUs (AMD EPYC).", "Together these used 43 vCPU-minutes."]}}